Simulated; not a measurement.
{"formula": "Eu2(SO4)3", "space_group": "R-3c", "property": "band gap", "method": {"name": "HSE06, without phonons or spin–orbit coupling", "program": "dft", "known_error": "We have no test on trivalent europium, whose empty 4f level may set the gap, and in our tests on three chalcogenides of divalent europium, whose gaps start from 4f levels, HSE06 was 1 to 1.5 eV narrower than the measured gap."}, "notes": ["HSE06 with spin–orbit coupling isn't set up here for magnets.", "Spin–orbit coupling, which is left out, splits a partly filled f shell, and may change this gap markedly.", "The remaining notes are on the crystal's structure and ground state.", "r²SCAN puts Eu's filled 4f levels too high, which narrows the gap of a compound of divalent Eu or closes it, and its volume can be 5% too small. It also binds trivalent Eu too weakly, by about 0.6 eV for each Eu atom beyond its usual error, in our test against measurement.", "r²SCAN can choose the wrong magnetic order, or give one to a crystal that really has none."], "caution": "The crystal's structure or ground state is in some doubt; see the notes after the results.", "values": {"band_gap_eV": 3.08, "gap_type": "direct", "valence_top_at": "Γ", "conduction_bottom_at": "Γ", "least_direct_gap_eV": 3.08, "band_gap_with_spin_orbit_eV": null}, "structure": {"cell": {"a": 9.397, "c": 24.128}, "sites": [["Eu", "12c", 0, 0, 0.1431], ["S", "18e", 0.2838, 0, 0.25], ["O", "36f", 0.0293, 0.2087, 0.201], ["O", "36f", 0.0318, 0.2196, 0.9077]], "relaxed_in": "r²SCAN", "starting_structure": "a guess, made by putting other elements into another crystal's structure, and relaxing or resizing it with learned potentials"}, "ground_state": {"method": "r²SCAN", "program": "dft", "energy_above_hull_meV_per_atom": 24, "band_gap_eV": 0.43, "magnetic_order": "ferromagnetic"}, "notes_on_the_results": {"notes": ["Both edges belong to the majority spin.", "The remaining notes are on the crystal's structure and ground state.", "The crystal lies 24 meV per atom above another structure of this formula, one built by analogy with a form of Sm₂S₃O₁₂, in space group C2/c.", "Its Eu has a moment of about 6 μB, which marks it as trivalent, or nearly so. The real trivalent ion has no moment in its ground state, since its orbital moment, which is left out here, cancels its spin. r²SCAN also puts its one empty majority-spin 4f level at or just above the Fermi level, which closes any real gap or makes it far too narrow."]}, "run_times": {"this_property": ["HSE06 single point with band energies (34 atoms, 16 k-points, bands at 2 k-points, spin-polarised): 92 s on 16 vCPUs (Intel Xeon)."]}}